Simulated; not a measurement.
{"formula": "ScMnRhPd", "space_group": "F-43m", "property": "plasma frequency and Fermi velocity", "method": {"name": "r²SCAN", "program": "The DFT code and BoltzTraP2 26.3.1", "known_error": "In our tests on 28 metals, its plasma frequencies missed the measured ones by 13% in the median and were mostly too high, most of all in the magnets Fe and FeSn, at 1.7 and 2.6 times the measured."}, "notes": ["BoltzTraP2 interpolated the bands from 120 irreducible k-points. The sums over the Fermi surface are at 300 K, without spin–orbit coupling. The plasma frequency is Drude's, unscreened. All electrons are taken to have one mean free path λ, which isn't calculated. Correlations that make electrons heavier are left out.", "These are the figures of the magnetic order that is given, and can change much with that order.", "The remaining notes are on the crystal's structure and ground state.", "r²SCAN can give a metal moments that are too large, or that the real one lacks, and can choose the wrong order."], "structure": {"cell": {"a": 6.317}, "sites": [["Sc", "4a", 0, 0, 0], ["Mn", "4b", 0.5, 0.5, 0.5], ["Rh", "4c", 0.25, 0.25, 0.25], ["Pd", "4d", 0.75, 0.75, 0.75]], "relaxed_in": "r²SCAN", "starting_structure": "a calculated one from the Alexandria database"}, "values": {"plasma_frequency_eV": 4.55, "rms_fermi_velocity_1e5_m_per_s": 5.56, "resistivity_times_mean_free_path_1e-16_ohm_m2": 14.3, "spin_polarisation_of_current_percent": -18}, "ground_state": {"method": "r²SCAN", "program": "dft", "energy_above_hull_meV_per_atom": 53, "magnetic_order": "ferromagnetic"}, "notes_on_the_results": {"notes": ["The mean plasma frequency is 2.90 eV for the majority spin and 3.50 eV for the minority spin, which add in squares. In these sums the two spins have 0.13 and 0.27 states per eV and atom, with root-mean-square velocities of 6.16 and 5.24 × 10⁵ m/s. With one relaxation time, the current's spin polarisation is 18%, in favour of the minority spin."]}, "run_times": {"this_property": ["r²SCAN single point with band energies, 2 runs (4 atoms, 15×15×15 k-mesh, spin-polarised): 14 s (bands at 56 k-points) and 17 s (bands at 120 k-points) on 4 vCPUs (AMD EPYC).", "r²SCAN single point with band energies (4 atoms, 15×15×15 k-mesh, bands at 320 k-points, spin-polarised): 17 s on 16 vCPUs (Intel Xeon).", "BoltzTraP2, band interpolation and Boltzmann transport, 2 runs (4 atoms, 6 bands): 15 s (56 irreducible k-points) and 15 s (120 irreducible k-points) on 4 vCPUs (AMD EPYC).", "Together these used 8.6 vCPU-minutes."]}}